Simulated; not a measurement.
{"formula": "Mn5Cr3O16", "space_group": "Cm", "property": "electric field gradients and quadrupole couplings", "method": {"name": "r²SCAN+U (U = 1.7 eV on Mn and 1 eV on Cr)", "program": "dft", "known_error": "In our tests on 74 crystals, none a known magnet or with a U, 83 quadrupole couplings lay typically 10% from the measured ones, but small ones can be far off, and in four salts with nearly degenerate d orbitals Fe's Mössbauer splittings were mostly 1.6 to 3 times too large."}, "notes": ["The gradients are for atoms at rest. Vzz is the tensor's principal value of largest size. A coupling is the size of eQVzz/h, for the isotope's tabulated quadrupole moment Q (Stone, IAEA, INDC(NDS)-0833, 2021). A site's number counts its element's sites in the structure's order.", "The gradients are those of the magnetic state, whose order, uneven filling of the orbitals or slight distortion can give a site a gradient or an asymmetry that the structure's symmetry forbids. Where it makes a site's atoms differ, the largest is given. An NQR line leaves out the hyperfine field of that order, which would split it.", "The remaining notes are on the crystal's structure and ground state.", "In our tests on oxides, the gap in r²SCAN with a U missed measured ones by 0.5 eV on average, and was about as often too wide as too narrow.", "r²SCAN+U can choose the wrong magnetic order, or give one to a crystal that really has none."], "caution": "Some of these results are doubtful; see the notes after them.", "structure": {"cell": {"a": 9.899, "b": 5.695, "c": 8.702, "beta": 90.4}, "sites": [["Mn", "2a", 0, 0, 0], ["Mn", "2a", 0.1604, 0, 0.7328], ["Mn", "2a", 0.495, 0, 0.234], ["Mn", "4b", 0.4147, 0.2484, 0.5029], ["Cr", "2a", 0.6662, 0, 0.5142], ["Cr", "4b", 0.2488, 0.2523, 0.0115], ["O", "2a", 0.1584, 0, 0.1181], ["O", "2a", 0.3022, 0, 0.8763], ["O", "2a", 0.3499, 0, 0.3728], ["O", "2a", 0.4919, 0, 0.6159], ["O", "2a", 0.6554, 0, 0.1055], ["O", "2a", 0.8322, 0, 0.397], ["O", "2a", 0.8326, 0, 0.8969], ["O", "2a", 0.9952, 0, 0.6141], ["O", "4b", 0.0674, 0.2839, 0.3747], ["O", "4b", 0.0898, 0.2172, 0.8726], ["O", "4b", 0.2428, 0.2478, 0.6098], ["O", "4b", 0.4118, 0.2447, 0.1104]], "relaxed_in": "r²SCAN+U (U = 1.7 eV on Mn and 1 eV on Cr)", "starting_structure": "a calculated one from the Materials Project"}, "values": {"sites": {"Mn1": {"Vzz_1e21_V_per_m2": -4.88, "asymmetry": 0.06, "Vzz_axis": "towards a neighbouring O", "isotope": "55Mn", "quadrupole_coupling_size_MHz": 39.0, "highest_NQR_line_MHz": 11.7}, "Mn2": {"Vzz_1e21_V_per_m2": -1.75, "asymmetry": 0.54, "Vzz_axis": "at 30° to its shortest bond (to O)", "isotope": "55Mn", "quadrupole_coupling_size_MHz": 14.0, "highest_NQR_line_MHz": 3.99}, "Mn3": {"Vzz_1e21_V_per_m2": -1.72, "asymmetry": 0.45, "Vzz_axis": "at 44° to its shortest bond (to O)", "isotope": "55Mn", "quadrupole_coupling_size_MHz": 13.7, "highest_NQR_line_MHz": 3.98}, "Mn4": {"Vzz_1e21_V_per_m2": -2.97, "asymmetry": 0.38, "Vzz_axis": "at 22° to its shortest bond (to O)", "isotope": "55Mn", "quadrupole_coupling_size_MHz": 23.7, "highest_NQR_line_MHz": 6.92}, "Cr1": {"Vzz_1e21_V_per_m2": -8.09, "asymmetry": 0.48, "isotope": "53Cr", "quadrupole_coupling_size_MHz": 29.3, "highest_NQR_line_MHz": 15.2}, "Cr2": {"Vzz_1e21_V_per_m2": -9.92, "asymmetry": 0.31, "isotope": "53Cr", "quadrupole_coupling_size_MHz": 36.0, "highest_NQR_line_MHz": 18.3}, "O1": {"Vzz_1e21_V_per_m2": -4.13, "asymmetry": 0.85, "isotope": "17O", "quadrupole_coupling_size_MHz": 2.56, "highest_NQR_line_MHz": 0.693}, "O2": {"Vzz_1e21_V_per_m2": -3.52, "asymmetry": 0.85, "isotope": "17O", "quadrupole_coupling_size_MHz": 2.18, "highest_NQR_line_MHz": 0.591}, "O3": {"Vzz_1e21_V_per_m2": -3.68, "asymmetry": 0.52, "isotope": "17O", "quadrupole_coupling_size_MHz": 2.28, "highest_NQR_line_MHz": 0.652}, "O4": {"Vzz_1e21_V_per_m2": -4.38, "asymmetry": 0.47, "isotope": "17O", "quadrupole_coupling_size_MHz": 2.71, "highest_NQR_line_MHz": 0.782}, "O5": {"Vzz_1e21_V_per_m2": -3.66, "asymmetry": 0.87, "isotope": "17O", "quadrupole_coupling_size_MHz": 2.27, "highest_NQR_line_MHz": 0.613}, "O6": {"Vzz_1e21_V_per_m2": -3.39, "asymmetry": 0.64, "isotope": "17O", "quadrupole_coupling_size_MHz": 2.1, "highest_NQR_line_MHz": 0.589}, "O7": {"Vzz_1e21_V_per_m2": 2.83, "asymmetry": 0.98, "isotope": "17O", "quadrupole_coupling_size_MHz": 1.75, "highest_NQR_line_MHz": 0.465}, "O8": {"Vzz_1e21_V_per_m2": -10.1, "asymmetry": 0.24, "isotope": "17O", "quadrupole_coupling_size_MHz": 6.22, "highest_NQR_line_MHz": 1.85}, "O9": {"Vzz_1e21_V_per_m2": -4.76, "asymmetry": 0.63, "isotope": "17O", "quadrupole_coupling_size_MHz": 2.94, "highest_NQR_line_MHz": 0.829}, "O10": {"Vzz_1e21_V_per_m2": -4.8, "asymmetry": 0.6, "isotope": "17O", "quadrupole_coupling_size_MHz": 2.97, "highest_NQR_line_MHz": 0.839}, "O11": {"Vzz_1e21_V_per_m2": -4.94, "asymmetry": 0.61, "isotope": "17O", "quadrupole_coupling_size_MHz": 3.06, "highest_NQR_line_MHz": 0.863}, "O12": {"Vzz_1e21_V_per_m2": -3.92, "asymmetry": 0.82, "isotope": "17O", "quadrupole_coupling_size_MHz": 2.42, "highest_NQR_line_MHz": 0.661}}}, "ground_state": {"method": "r²SCAN+U", "program": "dft", "energy_above_hull_meV_per_atom": 77, "magnetic_order": "ferromagnetic"}, "notes_on_the_results": {"notes": ["By Löwdin's projections, Mn1's d orbitals hold 4.98 electrons, and dxy + dx²−y² − (dxz + dyz)/2 − dz² is −0.05, with z along the axis of Vzz; Mn2's d orbitals hold 4.94 electrons, and dxy + dx²−y² − (dxz + dyz)/2 − dz² is −0.02, with z along the axis of Vzz; Mn4's d orbitals hold 4.97 electrons, and dxy + dx²−y² − (dxz + dyz)/2 − dz² is −0.01, with z along the axis of Vzz. These counts move charge from anions to cations, so they compare only between sites with like neighbours, and to about 0.03 electron. A positive imbalance makes Vzz more positive, but uneven p orbitals, which aren't counted, often outweigh it.", "Where the asymmetry is near 1, Vzz's sign and axis say little.", "The remaining notes are on the crystal's structure and ground state.", "The electrons with a U may settle in several states, and this is the lowest that a search found in this cell."]}, "run_times": {"this_property": ["r²SCAN+U single point with electric field gradients (24 atoms, 196 k-points, spin-polarised): 96 s on 16 vCPUs (AMD EPYC).", "r²SCAN+U single point (24 atoms, 196 k-points, spin-polarised): 1.8 min on 16 vCPUs (AMD EPYC).", "Together these used 54 vCPU-minutes."]}}